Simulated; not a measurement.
{"formula": "CaY2Rh3", "space_group": "P4/mmm", "property": "optical response and colour of a metal", "method": {"name": "r²SCAN", "program": "dft", "known_error": "In our tests on 21 metals, its reflectance near 633 nm missed the measured one by 4 percentage points in the median, but by 19 to 28 in copper, TiN and AuAl₂, and in an earlier test by 38 in VN."}, "notes": ["The spectrum is that of independent particles, without local fields or spin–orbit coupling. The free electrons' damping isn't calculated, but taken as 0.1 eV. The transitions between bands are smeared by 0.1 eV, and their lifetimes, which would smooth peaks and dips, are left out.", "A reflectance is a flat surface's at normal incidence, and the colour is that of its mirror reflection in daylight. They and ε are means over polarisations. The film is free-standing and has that mean ε, and the sunlight is AM1.5G. The sphere is far smaller than the wavelength, and a value for a range is a mean over photon energy.", "The lowest plasmon is taken as the first energy at which ε₁ rises through zero with an ε₂ under 2, or under 5 if that zero is sharp. The strongest peak of energy loss can lie far higher. Over 8 eV ε₁ often grazes zero, so the plasmon can be many eV wide, and another zero could have counted. Its energy hasn't been tested against measurement."], "structure": {"cell": {"a": 3.412, "c": 10.257}, "sites": [["Ca", "1a", 0, 0, 0], ["Y", "2g", 0, 0, 0.3321], ["Rh", "1d", 0.5, 0.5, 0.5], ["Rh", "2h", 0.5, 0.5, 0.1791]], "relaxed_in": "r²SCAN", "starting_structure": "a calculated one from the Open Quantum Materials Database"}, "values": {"unscreened_plasma_energy_of_free_electrons_eV": 5.43, "least_unscreened_plasma_energy_over_polarisations_eV": 5.32, "polarisation_of_plasmon_and_onset": "none, as they are those of the mean ε", "lowest_plasmon_eV": 10.44, "interband_onset_eV": null, "reflectance_percent": {"450 nm": 34, "550 nm": 47, "633 nm": 55, "650 nm": 58}, "permittivity_at_633_nm": {"ε1": -5.0, "ε2": 9.1}, "interband_ε2": {"0.5 eV": 40, "0.75 eV": 35, "1 eV": 33, "1.25 eV": 19, "1.5 eV": 13, "2 eV": 8.6, "3 eV": 8.2, "5 eV": 9.7}, "plasmonic_quality_−ε1/ε2_at_633_nm": 0.55, "colour_CIELAB": {"L*": 74, "a*": 3, "b*": 14, "C*": 14}, "sunlight_absorbed_by_an_opaque_piece_percent": 38, "daylight_through_a_10_nm_film_percent": 45, "width_of_hyperbolic_range_eV": 0.0, "absorption_of_a_small_sphere_in_water_um2_per_um3": {"400 to 700 nm": 27, "700 to 1350 nm": 5.9}, "mean_interband_ε2_from_800_to_2500_nm": 28}, "ground_state": {"method": "r²SCAN", "program": "dft", "energy_above_hull_meV_per_atom": 5, "magnetic_order": "none"}, "notes_on_the_results": {"notes": ["The free electrons' plasma energy is 5.43 eV (5.3 across c and 5.6 along c). The mean ε₁ first rises through zero at 2.61 eV, but with an ε₂ of 7.2 that is too damped to count as a plasmon. The lowest zero that is sharp, or has little loss, is the plasmon at 10.44 eV.", "Up to 8 eV, the mean ε₂ of the transitions between bands has a local peak of 10 at 4.7 eV. It is already over 1 at 0.3 eV, the lowest energy that is looked at, so no onset is given. A clear window, in which it stays under 1 just above the plasmon, is looked for only where the plasmon lies under 5 eV.", "Between 0.5 and 5 eV, a small sphere of it in water absorbs with its most prominent peak at 2.56 eV, where its cross-section for each volume is 32 μm² per μm³ and ε is −0.71 + 6.9i for the polarisation that absorbs most. By 5 eV that cross-section has risen further, to 51. The sphere's plasmon needs ε₁ near −3.5 and a small ε₂.", "From 4.77 eV to 4.97 eV, ε₁ is negative for one polarisation and positive for another, and that is the widest of several such stretches. But to count as hyperbolic it has to be larger in size than ε₂ in both, and no such range is 0.05 eV wide. Within that stretch it comes nearest at 4.93 eV, where ε is −0.60 + 9.2i across c and 0.81 + 11i along c."]}, "run_times": {"this_property": ["r²SCAN single point with independent-particle optics (6 atoms, 486 k-points, 65 empty bands, k·p interpolation between the k-points): 8.7 min on 4 vCPUs (AMD EPYC)."]}}